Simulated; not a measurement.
{"what": "The passage of one Si atom through graphene with a four-atom hole (one C and its three neighbours).", "series": ["Non-metal atoms through graphene with a four-atom hole (one C and its three neighbours) (the atom changes)", "Si atoms through openings in graphene (the opening changes)"], "method": "Plane-wave PAW DFT in VASP 6.6.1, with Gaussian smearing of 0.05 eV, and a correction of the energy for the cell's dipole. Structures, and every value that names no other method, are from r²SCAN+rVV10 on a shifted 2×2 k-mesh, at its own lattice constant. Structures, paths and vibrations are on quicker settings (450 eV, coarser grids and softer datasets), and the values under energies are single points at 500 eV. At each minimum and top the next lower total moment was tried too. So was the next higher, if the free guest and the empty sheet have that much, if moments were opposed, or if the gap for turning a spin was under 1.2 eV. Where a low-lying state had two or more unpaired electrons on separate atoms, one start with those opposed was tried as well. The values of HSE06+D3(BJ), rev-vdW-DF2, RPBE+D3(0) are single points at those structures, from r²SCAN+rVV10's lowest spin state and any of another total within 0.4 eV, and not their own minima or saddles. D3 is added by the library dftd3, with no three-body term. Each value under energies includes the change that r²SCAN+rVV10 gave on a shifted 4×4 k-mesh. The periodic cell is neutral, with one guest, and the sheet free-standing, with no substrate or field. Spin is collinear, with no spin–orbit coupling. Energies are static, with no zero-point or thermal terms, except where they say so.", "search": "The learned potential PET-MAD-S 1.6 proposed the structures: it dropped the atom on up to ten spots of each face (or of one, where they're alike) and put it at 16 random places in the sheet, all within 3.1 Å of the defect's middle, and relaxed 4 ways through, of which 1 had its minima relaxed in DFT. The minima and tops given here were then relaxed in r²SCAN+rVV10, with every atom free and the cell fixed, by our own optimiser. A hop's images were roughly relaxed across it, each with a spring to its proposed place, and its saddle was then converged with no spring. A saddle's order was tested only in the guest's own vibrations. The atom was also dropped into the widest channel in r²SCAN+rVV10 itself, and straight over the potential's best landing if that lay within the sheet and no other drop had reached it. The potential disfavours an unbonded atom, so DFT also tried it in the widest straight channel, which promised no lower way. The path is the lowest over all those hops, which may be joined through copies by symmetry. Hops that looked far lower than the highest weren't climbed. No path was tried on which the atom stays behind in place of one of the sheet's, or carries one away, so a lower route may exist.", "lab_check": "This kind missed its only measured barrier: r²SCAN+rVV10 gives 4.2 eV for H through flat graphene, four times the 1.0 eV that one lab infers for it (Sun et al., arXiv:1912.09220), perhaps of another process. H's binding to graphene is within 3% of a value inferred from its lifetime on graphite, and Si's bond in graphene's vacancy within 4% of its imaged length. Six of seven observed sites or moments are right. The exception is H on h-BN, which is seen on B in a thin film, and here rests unbonded. Nothing is checked for the chalcogenides, or for a barrier at a defect.", "known_errors": "The search can miss a lower path or minimum. Two random cases that were searched again, harder and from another seed, gave the same within 1 meV, which is too few to say how often. The cell's size is still untested for atoms. The other functionals are at the main one's lattice constant, so part of their spread is strain. In graphene and h-BN, RPBE gains about 0.8 eV for each Å by which the sheet's bonds lengthen in all, which can be most of a low barrier, and rev-vdW-DF2 a third of that. ", "definitions": "A minimum counts if the guest has pulled none of the sheet's atoms from its place and lies within 3.9 Å of the defect's axis, or else only where no other was found. A landing is the lowest such one that an atom dropped from that side relaxed into, which can lie within the sheet, or any lower one on the paths at over 0.5 Å from the middle on that side, if the way from there has the same top. A barrier is the path's top over that landing, so it leaves out the energy to get away again afterwards. The binding energy is the free atom's and the empty sheet's, less that of the deepest minimum that counts, which needn't lie on the path. A height is over the sheet's middle plane, as that lies about the atom. ", "empty_sheet": {"cell": "C68", "lattice_constant_A": 2.456, "faces_are_alike": true, "widest_straight_channel_radius_to_the_nuclei_A": 2.25, "buckling_A": 0.0, "cell_moment_muB": {"r²SCAN+rVV10": 1.0, "HSE06+D3(BJ)": 1.0, "rev-vdW-DF2": 0.01, "RPBE+D3(0)": 0.01}, "about_the_moments": "On the finer k-mesh r²SCAN+rVV10 gives the cell 1.22 μB, so these moments come partly from the coarser one.", "about": "It was relaxed from the lowest form that an earlier search, in our DFT code, had found from starts near the plain cut. One whose atoms have hopped to other sites could be lower.", "largest_move_as_the_opening_relaxed_A": 0.43}, "free_atom_moment_muB": {"r²SCAN+rVV10": 2.0, "HSE06+D3(BJ)": 2.0, "rev-vdW-DF2": 2.0, "RPBE+D3(0)": 2.0}, "outcome": "In r²SCAN+rVV10 the top lies 3.6 eV under the free atom, so the barrier and any rate are only those of moving between two bound sites, and not of getting free. In r²SCAN+rVV10 the opening holds the atom 3.7 eV more tightly than the perfect sheet's face does, so getting away costs more than passing.", "energies": {"barrier_from_above_eV": {"r²SCAN+rVV10": 0.72, "HSE06+D3(BJ)": 0.74, "rev-vdW-DF2": 0.94, "RPBE+D3(0)": 1.13}, "binding_energy_eV": {"r²SCAN+rVV10": 4.29, "HSE06+D3(BJ)": 4.48, "rev-vdW-DF2": 3.95, "RPBE+D3(0)": 3.35}, "top_over_the_free_atom_eV": {"r²SCAN+rVV10": -3.56, "HSE06+D3(BJ)": -3.74, "rev-vdW-DF2": -3.01, "RPBE+D3(0)": -2.22}, "deepest_minimum_over_an_adatom_on_the_perfect_sheet_eV": {"r²SCAN+rVV10": -3.72, "HSE06+D3(BJ)": -3.95, "rev-vdW-DF2": -3.27, "RPBE+D3(0)": -2.92}, "top_over_an_adatom_on_the_perfect_sheet_eV": {"r²SCAN+rVV10": -2.99, "HSE06+D3(BJ)": -3.21, "rev-vdW-DF2": -2.32, "RPBE+D3(0)": -1.79}}, "agreement": {"barrier_from_above": "The 4 functionals span 0.41 eV (57% of r²SCAN+rVV10's value), and agree on the sign.", "binding_energy": "The 4 functionals span 1.13 eV (26% of r²SCAN+rVV10's value), and agree on the sign.", "top_over_the_free_atom": "The 4 functionals span 1.52 eV (43% of r²SCAN+rVV10's value), and agree on the sign.", "note": "At the top the sheet's bonds are 0.32 Å shorter in all than at the landing. By a fit across our cases, that alone raises RPBE+D3(0)'s value by about 0.3 eV, as the sheet isn't at its own lattice constant, so the spread here isn't that of the fully relaxed methods."}, "the_guest's_vibrations_per_cm": {"about": "Harmonic, and negative where imaginary. The sheet is held still, so the top's lowest, which is taken as the one along the path, can be real. Those under about 100, or 200 for H, are within the noise.", "at_the_landing_from_above": [177, 448, 460], "at_the_top": [-78, 506, 613]}, "what_zero_point_energy_would_add_to_the_barrier_eV": 0.0, "rates": {"about": "Passages a second of an atom at the upper landing, by harmonic transition-state theory with no tunnelling: the prefactor times exp(−barrier/kT). The prefactor has only the guest's own vibrations and zero-point energy, with the sheet held still and soft or imaginary modes taken as at least 50 cm⁻¹, so it's rough, by a factor of ten or more. It leaves out getting away on the far side, and the atom's leaving, pairing or etching the sheet by easier ways.", "at_25_C": {"log10_of_the_prefactor_per_s": 12.5, "log10_of_the_rate_per_s": {"r²SCAN+rVV10": 0.3, "HSE06+D3(BJ)": 0.0, "rev-vdW-DF2": -3.4, "RPBE+D3(0)": -6.6}, "spread_in_decades": 6.9}, "at_400_C": {"log10_of_the_prefactor_per_s": 12.5, "log10_of_the_rate_per_s": {"r²SCAN+rVV10": 7.1, "HSE06+D3(BJ)": 7.0, "rev-vdW-DF2": 5.5, "RPBE+D3(0)": 4.1}, "spread_in_decades": 3.1}}, "landing_from_above": {"height_A": 1.15, "nearest_neighbours_A": {"C": [1.83, 1.83]}, "moment_in_the_guest's_paw_sphere_muB": 0.07, "guest_bader_charge_e": 1.45, "largest_move_of_a_sheet_atom_A": 0.6, "sheet_bonds_opened": ["C–C from 1.74 to 2.61 Å"], "cell_moment_muB": {"r²SCAN+rVV10": 1.98, "HSE06+D3(BJ)": 2.0, "rev-vdW-DF2": 0.0, "RPBE+D3(0)": 0.86}, "about_the_moments": "On the finer k-mesh r²SCAN+rVV10 gives the cell 1.57 μB, so these moments come partly from the coarser one."}, "top_of_the_path": {"height_A": -0.01, "nearest_neighbours_A": {"C": [1.73, 1.73]}, "moment_in_the_guest's_paw_sphere_muB": 0.39, "guest_bader_charge_e": 1.86, "largest_move_of_a_sheet_atom_A": 0.48, "sheet_bonds_opened": ["C–C from 1.74 to 2.70 Å"], "cell_moment_muB": {"r²SCAN+rVV10": 1.0, "HSE06+D3(BJ)": 1.0, "rev-vdW-DF2": 1.0, "RPBE+D3(0)": 1.0}, "about_the_moments": "On the finer k-mesh r²SCAN+rVV10 gives the cell 0.63 μB, so these moments come partly from the coarser one.", "energy_of_deforming_the_sheet_alone_eV": 2.11}, "held_in_the_widest_channel": {"about": "In r²SCAN+rVV10 on the quicker settings, with the atom held at the height at which that is narrowest, and all else roughly relaxed on a spring. It needn't be a minimum or a saddle.", "over_the_free_atom_eV": 0.14}, "path": {"about": "From above to below, in r²SCAN+rVV10 on the quicker settings and the coarser mesh. Energies count from the landing from above, and the images' include the smearing's entropy. Images are only roughly relaxed, on springs, and can lie a few per cent over a saddle. Of two humps in a hop that mirror each other only one was climbed.", "steps": [{"minimum_eV": 0.0, "height_A": 1.15, "nearest_neighbours_A": {"C": [1.83, 1.83]}}, {"hop": "climbed", "top_eV": 0.74, "images_height_A": [1.15, 0.73, -0.01, -0.74, -1.15], "images_eV": [0.0, 0.27, 0.74, 0.27, 0.0], "images_cell_moment_muB": [2.0, 2.0, 1.0, 2.0, 2.0]}, {"minimum_eV": 0.0, "height_A": -1.15, "nearest_neighbours_A": {"C": [1.83, 1.83]}}], "crosses_this_far_from_the_axis_A": 1.0}, "structures": {"about": "Cartesian positions in Å, from r²SCAN+rVV10, of the guest and then of 24 of the sheet's atoms about its way.", "cell": [[14.737, 0.0, 0.0], [-7.368, 12.762, 0.0], [0.0, 0.0, 14.0]], "empty": ["C -0.87 2.08 0.00", "C -2.41 4.20 0.00", "C -1.16 3.49 0.00", "C 1.37 -1.79 0.00", "C 2.45 -2.76 0.00", "C 2.23 -0.29 0.00", "C 3.61 -0.74 0.00", "C 0.87 2.08 0.00", "C 2.08 1.20 0.00", "C 0.00 4.28 0.00", "C 1.16 3.50 0.00", "C 3.71 -2.14 0.00", "C 3.50 2.02 0.00", "C 2.41 4.20 0.00", "C -3.61 -0.74 0.00", "C -3.71 -2.14 0.00", "C -2.45 -2.76 0.00", "C -2.24 -0.29 0.00", "C -3.50 2.02 0.00", "C -2.09 1.21 0.00", "C -3.61 3.47 0.00", "C 0.00 -4.04 0.00", "C -1.37 -1.79 0.00", "C 0.00 -2.41 0.00"], "landing_from_above": ["Si 0.00 1.15 1.33", "C -1.30 2.05 0.42", "C -2.46 4.21 0.09", "C -1.25 3.47 0.27", "C 1.38 -1.82 0.02", "C 2.46 -2.75 -0.01", "C 2.41 -0.21 0.02", "C 3.70 -0.75 -0.07", "C 1.30 2.05 0.42", "C 2.43 1.27 0.10", "C 0.00 4.18 0.29", "C 1.25 3.47 0.27", "C 3.74 -2.15 -0.05", "C 3.67 2.05 -0.05", "C 2.46 4.21 0.09", "C -3.70 -0.75 -0.07", "C -3.74 -2.15 -0.06", "C -2.46 -2.75 -0.01", "C -2.41 -0.21 0.02", "C -3.67 2.05 -0.05", "C -2.43 1.27 0.10", "C -3.68 3.50 0.00", "C 0.00 -4.03 0.00", "C -1.37 -1.82 0.02", "C 0.00 -2.42 0.02"], "top_of_the_path": ["Si -0.01 0.98 -0.01", "C -1.35 2.06 -0.01", "C -2.48 4.22 -0.01", "C -1.26 3.48 -0.01", "C 1.40 -1.80 0.00", "C 2.48 -2.74 0.00", "C 2.44 -0.22 0.00", "C 3.72 -0.76 0.00", "C 1.35 2.05 -0.01", "C 2.50 1.26 0.00", "C 0.00 4.17 -0.01", "C 1.26 3.47 -0.01", "C 3.76 -2.17 0.00", "C 3.71 2.04 0.00", "C 2.47 4.22 0.00", "C -3.72 -0.76 0.00", "C -3.75 -2.16 0.00", "C -2.47 -2.74 0.00", "C -2.47 -0.19 0.00", "C -3.73 2.06 0.00", "C -2.51 1.28 0.00", "C -3.70 3.51 0.00", "C 0.00 -4.02 0.00", "C -1.37 -1.83 0.00", "C 0.01 -2.40 0.00"]}, "run_times": ["r²SCAN+rVV10 relaxations of the perfect sheet's unit in VASP, at eight lattice constants (2 atoms): 292 s on 8 vCPUs (AMD EPYC).", "r²SCAN+rVV10 relaxation in VASP, with any trials of other spin states, 4 runs (68 to 69 atoms): 4,294 to 13,468 s each on 16 vCPUs (AMD EPYC, Intel Xeon).", "a search for resting places and paths, by the learned potential PET-MAD-S 1.6 (69 atoms): 194 s on 8 vCPUs (Intel Xeon).", "r²SCAN+rVV10 relaxation of one image across its path, in VASP, 5 runs (69 atoms): 2,346 to 5,010 s each on 16 vCPUs (AMD EPYC, Intel Xeon).", "r²SCAN+rVV10 search for a saddle in VASP, with the guest's vibrations and any trials of other spin states there (69 atoms): 5,648 s on 16 vCPUs (AMD EPYC).", "single points in VASP, with any trials of other spin states, by r²SCAN+rVV10, rev-vdW-DF2, RPBE+D3(0), 3 runs (68 to 69 atoms): 9,181 to 13,805 s each on 16 vCPUs (AMD EPYC).", "single points in VASP, with any trials of other spin states, by r²SCAN+rVV10, HSE06+D3(BJ), 3 runs (68 to 69 atoms): 8,887 to 13,394 s each on 32 vCPUs (AMD EPYC).", "single points in VASP, with any trials of other spin states, by r²SCAN+rVV10 (68 atoms): 6,901 s on 16 vCPUs (Intel Xeon).", "the guest's vibrations by finite differences, in r²SCAN+rVV10, in VASP (69 atoms): 2,858 s on 16 vCPUs (Intel Xeon).", "single points in VASP, with any trials of other spin states, by r²SCAN+rVV10, rev-vdW-DF2, RPBE+D3(0) (1 atoms): 624 s on 8 vCPUs (AMD EPYC).", "single points in VASP, with any trials of other spin states, by r²SCAN+rVV10, HSE06+D3(BJ) (1 atoms): 360 s on 8 vCPUs (AMD EPYC).", "single points in VASP, with any trials of other spin states, by r²SCAN+rVV10 (1 atoms): 328 s on 8 vCPUs (AMD EPYC)."]}